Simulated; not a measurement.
{"formula": "Cr3MnNi12", "space_group": "P4/mmm", "property": "Bader charges", "method": {"name": "r²SCAN, with Bader's analysis of the density", "program": "our DFT code", "known_error": "In our tests on over 100 crystals, our DFT code's and VASP's mean charges of an element differed by 0.01 e in the median, and by about 0.3 e at most, in perchlorates, where our DFT code's match a calculation with all the electrons."}, "notes": ["Sites are numbered by element in the order of the structure's list, and are given only where an element's atoms differ by 0.05 e or more.", "A Bader charge is not an oxidation state: in a salt it's usually smaller, and in an alloy it also counts how the atoms share the space.", "Our own script averages the atoms' charges, and gives any maximum of the density on a bond between two like atoms of a non-metal or metalloid to those atoms.", "Electrons between the atoms, as in an electride, count as an atom's unless the density has a maximum there.", "The remaining notes are on the crystal's structure and ground state.", "r²SCAN puts the magnetic metals Cr, Fe and Co too low in energy beside many of their compounds, so one that has been made can seem unstable, most of all where that element is among its competing phases.", "r²SCAN can give a metal moments that are too large, or that the real one lacks, and can choose the wrong order."], "structure": {"cell": {"a": 3.531, "c": 14.139}, "sites": [["Cr", "1a", 0, 0, 0], ["Cr", "2g", 0, 0, 0.2491], ["Mn", "1b", 0, 0, 0.5], ["Ni", "1c", 0.5, 0.5, 0], ["Ni", "1d", 0.5, 0.5, 0.5], ["Ni", "2h", 0.5, 0.5, 0.2488], ["Ni", "4i", 0, 0.5, 0.1251], ["Ni", "4i", 0, 0.5, 0.3737]], "relaxed_in": "r²SCAN", "starting_structure": "a calculated one from the Alexandria database"}, "values": {"mean_charges_e": {"Cr": 0.84, "Mn": 0.68, "Ni": -0.27}, "charges_of_unlike_sites_e": {"Ni1": -0.29, "Ni2": -0.21, "Ni3": -0.28, "Ni4": -0.28, "Ni5": -0.25}, "mean_basin_volumes_Å3": {"Cr": 9.7, "Mn": 10.0, "Ni": 11.4}}, "ground_state": {"method": "r²SCAN", "program": "our DFT code", "energy_above_hull_meV_per_atom": 23, "magnetic_order": "ferromagnetic"}, "run_times": {"this_property": ["Our DFT code, r²SCAN single point with Bader charges (16 atoms, 1,176 k-points, spin-polarised): 3.1 min on 16 vCPUs (Intel Xeon)."]}}